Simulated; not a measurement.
{"formula": "V2Mn3Si", "space_group": "Cmmm", "property": "magnetic moments under pressure", "method": {"name": "r²SCAN, from cells of slightly less and more volume with the shape and atoms relaxed, at 0 K", "program": "dft", "known_error": "In our tests of r²SCAN on three strongly magnetic metals, the net moment's fall with pressure was within 12% of the measured one in two of them, but three times too small in YFe₂, and in 29 crystals whose d ln m/d ln V was 1 or more, another meta-GGA found no magnetic order in half, and typically differed by a factor of two in the rest."}, "notes": ["r²SCAN can give V, Cr or Mn moments that are too large, or that the real metal lacks, and may then make it far too soft. In one test, on ten metals in which a third or more of the atoms were of those elements and had at least 1 μB, three bulk moduli were 24 to 43% below the measured ones, and the rest within 18%.", "The remaining notes are on the crystal's structure and ground state.", "r²SCAN can give a metal moments that are too large, or that the real one lacks, and can choose the wrong order.", "r²SCAN's large moments on V or Mn made several metals' volumes over 5% too large in our tests."], "structure": {"cell": {"a": 4.094, "b": 12.367, "c": 3.146}, "sites": [["V", "4i", 0, 0.3385, 0], ["Mn", "2c", 0.5, 0, 0.5], ["Mn", "4j", 0, 0.1666, 0.5], ["Si", "2a", 0, 0, 0]], "relaxed_in": "r²SCAN", "starting_structure": "a calculated one from the Alexandria database"}, "values": {"log_moment_slope_with_log_volume": 1.31, "hydrostatic_bulk_modulus_GPa": 105}, "ground_state": {"method": "r²SCAN", "program": "dft", "energy_above_hull_meV_per_atom": 38, "magnetic_order": "ferrimagnetic"}, "notes_on_the_results": {"notes": ["With 2% less and more volume (steps of 0.02 in ln V), and the shape and atoms relaxed, in the same magnetic order, the pressure changes by +2.17 and −2.04 GPa, which is a bulk modulus of 105 GPa. Each 1% of volume changes a by 0.35%, b by 0.33% and c by 0.32%.", "The integral of the spin density's size, which is 2.41 μB per atom, changes by −2.70% when squeezed and by +2.53% when stretched, so d ln m/d ln V is 1.31. The net moment changes by −0.082 and +0.064 μB per formula unit."]}, "run_times": {"this_property": ["r²SCAN relaxation in a fixed cell, 6 runs (6 atoms, 1,080 k-points, spin-polarised): from 8 s (1 step) to 30 s (3 steps) on 16 vCPUs, summing to 1.8 min."]}}